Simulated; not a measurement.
{"formula": "RbEuBr3", "space_group": "I4/mcm", "property": "magnetic ground state among collinear orders", "method": {"name": "r²SCAN+rVV10", "program": "dft", "known_error": "On compounds whose moments are Eu's in our tests, it told rightly whether a magnet has a net moment or is an antiferromagnet in 40 of 65, gave a net moment to 25 of the 51 antiferromagnets, and gave moments to all 6 that have no magnetic order. Its competing phases and elements may have used any of our builds. Put on one zero, their energies agreed within 0.13 meV per atom in nine of ten, but about one magnetic run in fifty ended in another state."}, "notes": ["The moments are spins alone, and a site's is that within a sphere whose radius is about 0.4 of its atom's shortest bond.", "r²SCAN can make the volume of a compound of divalent Eu 5% too small.", "r²SCAN puts europium's filled 4f states too high, so the real gap may be much wider than r²SCAN's."], "caution": "Some of these results are doubtful; see the notes after them.", "values": {"magnetic_order": "ferromagnetic", "kind_of_order_is_decided_in_this_method": false, "net_moment_μB_per_formula_unit": 7.0, "magnetisation_T": 0.43, "site_moments_μB": {"Eu": 6.88}, "list_of_orders": [{"order": "parallel spins", "energy_meV_per_magnetic_atom": 0}, {"order": "spins opposed in none of the Eu–Eu pairs at 5.64 Å and all at 5.94 Å", "energy_meV_per_magnetic_atom": 0.5}, {"order": "spins opposed in half of the Eu–Eu pairs at 5.64 Å and none at 5.94 Å", "energy_meV_per_magnetic_atom": 0.9}, {"order": "spins opposed in half of the Eu–Eu pairs at 5.64 Å and half at 5.94 Å", "energy_meV_per_magnetic_atom": 1.2}, {"order": "spins opposed in all of the Eu–Eu pairs at 5.64 Å and all at 5.94 Å", "energy_meV_per_magnetic_atom": 2.2}]}, "structure": {"cell": {"a": 7.978, "c": 11.872}, "sites": [["Rb", "4b", 0, 0.5, 0.25], ["Eu", "4c", 0, 0, 0], ["Br", "4a", 0, 0, 0.25], ["Br", "8h", 0.1701, 0.6701, 0]], "relaxed_in": "r²SCAN+rVV10", "starting_structure": "a calculated one, made by putting other elements into a structure from the Materials Project or the Crystallography Open Database and relaxing it with the learned potential PET-OMat"}, "ground_state": {"method": "r²SCAN+rVV10", "program": "dft", "energy_above_hull_meV_per_atom": 51}, "notes_on_the_results": {"notes": ["By their coarse meshes of k-points, the list's energies can be several meV off.", "Another structure of this formula, one built by analogy with a form of RbCaBr₃, in space group Pnma, lies 20 meV per atom below the crystal.", "The magnetic order is undecided, since the lowest states are too close to rank with confidence. One of them has opposed spins and no net moment, and the values are for another. The pairs that Br bridges at over 140° are Eu–Br–Eu at 5.64 Å (145°) and 5.94 Å (180°).", "This is the lowest state found from seven collinear starts. The list's distances and energies, per Eu, are from rougher runs with fewer k-points, on the structure relaxed from parallel spins. With the full k-points, and relaxed only where that promised a gain, the best other state lies 0.5 meV per Eu higher. The gap depends on the order: in r²SCAN+rVV10 and on the same k-points, another state, with opposed spins and no net moment, has a gap that is 0.06 eV wider. The list leaves out further states, from +1.3 up."]}}